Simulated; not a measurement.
{"formula": "Ti2AuIn", "space_group": "P4/mmm", "property": "orbital make-up of the electronic states", "method": {"name": "r²SCAN, with Löwdin's projections of the states", "program": "our DFT code", "known_error": "In our tests on 61 crystals, our DFT code and VASP agreed within 0.05 eV on a centre and 1 point on a share nine times in ten, but another choice of orbitals often changes a share by 10 to 60% of itself, and typically moves a centre by 0.1 eV, or by 0.3 for an early metal's d and 0.7 for a metal's p."}, "notes": ["Our DFT code projects the states on free atoms' orbitals, made orthogonal by Löwdin's method, and our own script averages over energy, so counts and shares are approximate.", "A shell's centre is the mean energy of the middle 80% of its filled states, over all its element's atoms, and its marks are the means around their 10% and 90% points. Its count includes its share of the bonds, so a formally empty shell has one too.", "Energies are from the Fermi level, and states are counted down to −12 eV, or −17 for Ti 3d, In 5s and In 5p. A shell may have gaps between its marks, so its centre is a mean and needn't be a level. Weight in a distant band can pull a mark far out, and the centre too.", "Densities of states are of both spins, and are converged to about 5%, except beside narrow peaks and in dips. Those at the Fermi level are averaged over about 0.1 eV, so beside a steep edge they take in its tail.", "The rest of the states lies in shells that aren't named, such as most elements' outer s, or in no orbital, as between the atoms. Most metals' empty p shells aren't projected on, so their neighbours' counts and shares take in part of that weight.", "These states are calculated without spin–orbit coupling, which would split Au 5d and In 5p.", "The remaining notes are on the crystal's structure and ground state.", "r²SCAN can give a metal moments that are too large, or that the real one lacks, and can choose the wrong order."], "caution": "The crystal's structure or ground state is in some doubt; see the notes after the results.", "values": {"filled_shells": {"Ti 3d": {"electrons_per_atom": 2.9, "centre_eV": -1.5, "lower_mark_eV": -4.6, "upper_mark_eV": -0.3}, "Au 5d": {"electrons_per_atom": 9.5, "centre_eV": -5.17, "lower_mark_eV": -5.8, "upper_mark_eV": -3.8}, "In 5s": {"electrons_per_atom": 1.3, "centre_eV": -6.3, "lower_mark_eV": -8.5, "upper_mark_eV": -2.2}, "In 5p": {"electrons_per_atom": 2.7, "centre_eV": -3.04, "lower_mark_eV": -6.3, "upper_mark_eV": -0.7}}, "states_at_the_fermi_level_per_eV_per_atom": 0.55, "mean_states_per_eV_per_atom_in_ranges_from_the_fermi_level": {"−1.5 to 0 eV": 0.82, "−0.3 to 0 eV": 0.67, "0 to 0.3 eV": 0.5, "0 to 1.5 eV": 0.88}, "shares_at_the_fermi_level_percent": {"Ti 3d": 76, "In 5p": 11, "Au 5d": 5, "the rest": 7}, "states_at_the_fermi_level_per_eV_per_atom_of_its_element": {"Ti 3d": 0.84, "Au 5d": 0.11, "In 5s": 0.007, "In 5p": 0.25}}, "structure": {"cell": {"a": 4.09, "c": 4.278}, "sites": [["Ti", "2e", 0, 0.5, 0.5], ["Au", "1a", 0, 0, 0], ["In", "1c", 0.5, 0.5, 0]], "relaxed_in": "r²SCAN", "starting_structure": "a calculated one from the Alexandria database"}, "ground_state": {"method": "r²SCAN", "program": "our DFT code", "energy_above_hull_meV_per_atom": 0, "magnetic_order": "ferromagnetic", "kind_of_order_is_decided_in_this_method": false}, "notes_on_the_results": {"notes": ["Within 1.5 eV of the Fermi level the density of states, per eV and atom and averaged over about 0.1 eV, is highest (1.28) at +1.40 eV. Within 1.5 eV of the Fermi level it is lowest (0.44) at +0.45 eV.", "The remaining notes are on the crystal's structure and ground state.", "The magnetic order is undecided, since the lowest states are too close to rank with confidence."]}, "run_times": {"this_property": ["Our DFT code, r²SCAN single point with density of states (4 atoms, 648 k-points, 3,840-point k-mesh for the density of states, spin-polarised): 55 s on 4 vCPUs (AMD EPYC)."]}}